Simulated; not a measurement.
{"series": "Ions by the loss of CO from M(C2H4)(CO)4, in the gas", "what_changes": "the central atom, M", "about": "These values are gathered from the members' own records, and the series may have further members that aren't given here. A pair of members is compared in the methods that have both. The methods disagree on it if two put it in opposite orders, each by more than any stated margin, and it's otherwise too close to tell if one is within that margin. Signs are counted likewise. A percentage is null where the mean size is within the margin. Agreement between methods doesn't show that they're right.", "quantities": [{"quantity": "the threshold at 0 K of dissociative ionisation, in eV", "methods_and_checks": ["A threshold is the least energy that an electron has to bring for the parts at rest, with no barrier or resonance calculated, and a negative one means that the step gives out energy. Single points in PySCF, in a triple-zeta basis with diffuse functions (quadruple zeta for CCSD(T)), on ωB97X-D3(BJ) structures, with a shared spin–orbit shift and, unless the value is vertical, zero-point energy. A member may never have been made. Each ion has the lowest form that any start reached. Other isomers weren't searched for, and may lie lower. The check that follows covers only the members that are marked as within it. On 16 measured thresholds of dissociative ionisation (of halomethanes, three hydrides and three carbonyls), ωB97M-V is off by a mean of 0.25 eV (2.1%), which passes the limit of 3% that was set beforehand, as do its trends."], "members": [{"member": "e⁻ + Cr(C2H4)(CO)4 → Cr(C2H4)(CO)3⁺ + CO + 2 e⁻", "note": "The methods disagree on the spin of Cr(C2H4)(CO)3⁺: the quartet is lower in PBE0-D3(BJ) and r²SCAN-D4, by up to 0.25 eV. The relaxed Cr(C2H4)(CO)3⁺ is taken as the sextet in every method. ωB97M-V lies 0.84 eV outside the other functionals' range for this value, so the main value is unsure. In smaller compounds of transition metals where it did so, CCSD(T) usually lay towards the others.", "ωB97M-V": 7.39, "PBE0-D3(BJ)": 8.23, "r²SCAN-D4": 9.1, "B2GP-PLYP-D3(BJ)": 9.35}, {"member": "e⁻ + Mo(C2H4)(CO)4 → Mo(C2H4)(CO)3⁺ + CO + 2 e⁻", "note": "ωB97M-V lies 0.56 eV outside the other functionals' range for this value, so the main value is unsure. In smaller compounds of transition metals where it did so, CCSD(T) usually lay towards the others.", "ωB97M-V": 8.76, "PBE0-D3(BJ)": 9.31, "r²SCAN-D4": 9.47, "B2GP-PLYP-D3(BJ)": 9.43}, {"member": "e⁻ + W(C2H4)(CO)4 → W(C2H4)(CO)3⁺ + CO + 2 e⁻", "note": "ωB97M-V lies 0.54 eV outside the other functionals' range for this value, so the main value is unsure. In smaller compounds of transition metals where it did so, CCSD(T) usually lay towards the others.", "ωB97M-V": 9.21, "PBE0-D3(BJ)": 9.75, "r²SCAN-D4": 9.91, "B2GP-PLYP-D3(BJ)": 9.76}, {"member": "e⁻ + Fe(C2H4)(CO)4 → Fe(C2H4)(CO)3⁺ + CO + 2 e⁻", "note": "The methods disagree on the spin of Fe(C2H4)(CO)3⁺: the doublet is lower in r²SCAN-D4 and B2GP-PLYP-D3(BJ), by up to 0.33 eV. The relaxed Fe(C2H4)(CO)3⁺ is taken as the quartet in every method. ωB97M-V lies 0.61 eV outside the other functionals' range for this value, so the main value is unsure. In smaller compounds of transition metals where it did so, CCSD(T) usually lay towards the others. Its own record has more doubts.", "ωB97M-V": 7.73, "PBE0-D3(BJ)": 8.33, "r²SCAN-D4": 9.4, "B2GP-PLYP-D3(BJ)": 10.22}, {"member": "e⁻ + Ru(C2H4)(CO)4 → Ru(C2H4)(CO)3⁺ + CO + 2 e⁻", "note": "ωB97M-V lies 0.40 eV outside the other functionals' range for this value, so the main value is unsure. In smaller compounds of transition metals where it did so, CCSD(T) usually lay towards the others.", "ωB97M-V": 8.38, "PBE0-D3(BJ)": 8.78, "r²SCAN-D4": 9.03, "B2GP-PLYP-D3(BJ)": 9.07}], "agreement": {"margin": 0.05, "all methods": {"on_each_member's_sign": {"agree": 5, "disagree": 0}, "on_each_pair's_order": {"agree": 6, "disagree": 4}}, "PBE0-D3(BJ) against ωB97M-V": {"on_each_member's_sign": {"agree": 5, "disagree": 0}, "on_each_pair's_order": {"agree": 10, "disagree": 0}, "mean_difference": 0.586, "mean_absolute_difference_as_percent_of_the_mean_size": 7.1, "mean_absolute_difference_in_changes_between_members_as_percent_of_their_mean_size": 20.1}, "r²SCAN-D4 against ωB97M-V": {"on_each_member's_sign": {"agree": 5, "disagree": 0}, "on_each_pair's_order": {"agree": 8, "disagree": 2}, "mean_difference": 1.09, "mean_absolute_difference_as_percent_of_the_mean_size": 13.1, "mean_absolute_difference_in_changes_between_members_as_percent_of_their_mean_size": 66.2}, "B2GP-PLYP-D3(BJ) against ωB97M-V": {"on_each_member's_sign": {"agree": 5, "disagree": 0}, "on_each_pair's_order": {"agree": 6, "disagree": 4}, "mean_difference": 1.27, "mean_absolute_difference_as_percent_of_the_mean_size": 15.3, "mean_absolute_difference_in_changes_between_members_as_percent_of_their_mean_size": 110.7}}}, {"quantity": "the threshold at 0 K of dissociative attachment, with the electron on what remains, in eV", "methods_and_checks": ["A threshold is the least energy that an electron has to bring for the parts at rest, with no barrier or resonance calculated, and a negative one means that the step gives out energy. Single points in PySCF, in a triple-zeta basis with diffuse functions (quadruple zeta for CCSD(T)), on ωB97X-D3(BJ) structures, with a shared spin–orbit shift and, unless the value is vertical, zero-point energy. A member may never have been made. Each ion has the lowest form that any start reached. Other isomers weren't searched for, and may lie lower. Thresholds of attachment aren't checked against measurements."], "members": [{"member": "e⁻ + Cr(C2H4)(CO)4 → Cr(C2H4)(CO)3⁻ + CO", "note": "The double hybrid lies 1.12 eV outside the other functionals' range for this value. Either side may be wrong, as where one determinant describes a species badly. In the reference determinant of B2GP-PLYP-D3(BJ), Cr(C2H4)(CO)3⁻ is a mixture of spins (⟨S²⟩ is 1.53, against 0.75 for a pure doublet), which makes B2GP-PLYP-D3(BJ) less sure.", "ωB97M-V": 0.01, "PBE0-D3(BJ)": 0.05, "r²SCAN-D4": -0.04, "B2GP-PLYP-D3(BJ)": 1.17}, {"member": "e⁻ + Mo(C2H4)(CO)4 → Mo(C2H4)(CO)3⁻ + CO", "ωB97M-V": 0.05, "PBE0-D3(BJ)": 0.09, "r²SCAN-D4": 0.01, "B2GP-PLYP-D3(BJ)": 0.09}, {"member": "e⁻ + W(C2H4)(CO)4 → W(C2H4)(CO)3⁻ + CO", "ωB97M-V": 0.0, "PBE0-D3(BJ)": 0.09, "r²SCAN-D4": 0.05, "B2GP-PLYP-D3(BJ)": 0.11}, {"member": "e⁻ + Fe(C2H4)(CO)4 → Fe(C2H4)(CO)3⁻ + CO", "note": "The double hybrid lies 1.88 eV outside the other functionals' range for this value. Either side may be wrong, as where one determinant describes a species badly. In the reference determinant of B2GP-PLYP-D3(BJ), Fe(C2H4)(CO)3⁻ is a mixture of spins (⟨S²⟩ is 1.91, against 0.75 for a pure doublet), which makes B2GP-PLYP-D3(BJ) less sure.", "ωB97M-V": -0.51, "PBE0-D3(BJ)": -0.57, "r²SCAN-D4": -0.58, "B2GP-PLYP-D3(BJ)": 1.37}, {"member": "e⁻ + Ru(C2H4)(CO)4 → Ru(C2H4)(CO)3⁻ + CO", "ωB97M-V": -0.12, "PBE0-D3(BJ)": -0.17, "r²SCAN-D4": -0.25, "B2GP-PLYP-D3(BJ)": -0.25}], "agreement": {"margin": 0.05, "all methods": {"on_each_member's_sign": {"agree": 1, "disagree": 1, "too_close_to_tell": 3}, "on_each_pair's_order": {"agree": 3, "disagree": 5, "too_close_to_tell": 2}}, "PBE0-D3(BJ) against ωB97M-V": {"on_each_member's_sign": {"agree": 2, "disagree": 0, "too_close_to_tell": 3}, "on_each_pair's_order": {"agree": 7, "disagree": 0, "too_close_to_tell": 3}, "mean_difference": 0.012, "mean_absolute_difference_as_percent_of_the_mean_size": 40.6, "mean_absolute_difference_in_changes_between_members_as_percent_of_their_mean_size": 31.2}, "r²SCAN-D4 against ωB97M-V": {"on_each_member's_sign": {"agree": 2, "disagree": 0, "too_close_to_tell": 3}, "on_each_pair's_order": {"agree": 7, "disagree": 0, "too_close_to_tell": 3}, "mean_difference": -0.048, "mean_absolute_difference_as_percent_of_the_mean_size": 49.3, "mean_absolute_difference_in_changes_between_members_as_percent_of_their_mean_size": 31.2}, "B2GP-PLYP-D3(BJ) against ωB97M-V": {"on_each_member's_sign": {"agree": 1, "disagree": 1, "too_close_to_tell": 3}, "on_each_pair's_order": {"agree": 3, "disagree": 4, "too_close_to_tell": 3}, "mean_difference": 0.612, "mean_absolute_difference_as_percent_of_the_mean_size": 481.2, "mean_absolute_difference_in_changes_between_members_as_percent_of_their_mean_size": 411.2}}}]}